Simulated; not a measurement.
{"material": "amorphous Ta₀.₈Mg₀.₂O₂.₂ on Si", "family": "amorphous insulators on silicon, germanium and other cubic channels", "design": {"channel": "Si", "host": "Ta", "guest": "Mg", "share": 0.2, "nitrogen": 0}, "what": "one periodic stack of amorphous Ta₀.₈Mg₀.₂O₂.₂ and Si(001), with two interfaces", "formula": "Mg7Ta28O93Si88", "method": "A stack is periodic, with two abrupt interfaces on Si(001), and has no native oxide, interlayer, hydrogen or fixed charge. The insulator has just enough extra anions to take the electrons of the faces' cut bonds. The insulator was melted and quenched between the faces by the learned potential PET-MAD, with every mass set to 25 u, under restraints that keep the channel whole, its back bonds free of anions, the anions apart and the film unpolarised. Then r²SCAN relaxed it for up to about eight steps at one k-point, with the channel's inner planes held, and lined up the two sides by the potentials at their atoms. The insulator's edges are medians over 6 cells of the glass alone, which PET-MAD quenched and r²SCAN relaxed. They are from PBE0 with 1/ε∞ of exact exchange, in one snapshot of PET-MAD's zero-point and 300 K vibrations. The channel's edges are HSE06's at r²SCAN's lattice, with the valence edge raised as spin–orbit coupling raises r²SCAN's. The code is our DFT code, but for the channel's lattice and spin–orbit shift and the glass's ε∞, which are VASP's.", "check_against_measurements": {"summary": "This method failed its check, against internal photoemission from one group on 12 channels and photoemission from seven groups on silicon. Between channels, a change in the insulator's conduction edge over the channel's valence edge was 0.68 eV off (root mean square), where 0.5 was allowed and predicting no change gives 0.70. A change of insulator was 0.69 eV off for electrons, against 0.64, and 0.87 for holes, against 0.92. Without silica, both were about twice as far off as predicting no change. Against internal photoemission, the conduction edges of insulators other than silica lay 0.5 eV too low on silicon, on average, and 0.5 eV too high on germanium. Barriers for holes were 0.7 eV too high on average, and Al₂O₃'s and HfO₂'s on silicon 0.9 to 2.3 eV too high. Nine of the alloy channels weren't compared, SiGe among them. The channel's gap, which the barrier for electrons subtracts, is unchecked, as are the density, the permittivity and the bonds.", "properties": {}}, "caveats": ["The potential feels no long-range field, and it sets where the ions near the interface end up, and so the interface's dipole. Melting eight pairs again in r²SCAN moved their mean barriers by up to 0.7 eV, and the standard errors leave that out.", "A stack has a gap if r²SCAN gives it over 0.3 eV at its one k-point. The others are averaged in, and the mean is unsound if they are the majority.", "By our own rule, a cell is partly crystallised if its cations' strongest Bragg peak is over half a perfect crystal's. Glassy ones have 0.15 to 0.4 of it, and some lie between.", "The hybrid's gaps of these glasses can miss those of real films by about 2 eV either way. Silica's is 9.9 eV against a measured 8.9 (Afanas'ev and Stesmans, 2000)."], "against_photoemission": "This very pair wasn't compared. In the check's Ta₂O₅ on Si, the barrier for holes is 0.53 eV above one group's measured value. This design may miss by another amount.", "this_stack": {"electron_barrier_ev": 0.966, "hole_barrier_ev": 3.828, "r2scan_gap_at_one_k_point_ev": 0.94}, "mean_of_all_stacks": {"electron_barrier_ev": 0.893, "hole_barrier_ev": 3.902, "percent_with_a_gap": 90.0}, "partly_crystallised": false, "strongest_bragg_peak_of_the_cations": 0.203, "mean_atom_of_the_channel_faces": {"bonds_to_insulator_anions": 2.062, "bonds_to_insulator_cations": 0.062, "bonds_along_the_face": 0.0, "share_with_under_four_bonds": 0.0}, "largest_force_left_ev_angstrom": 0.139, "quench_ps": 13.8, "structure_from_learned_potential": {"lattice_angstrom": [[10.88, 0.0, 0.0], [0.0, 10.88, 0.0], [0.0, 0.0, 33.26]], "sites_fractional": [["Si", 0.0278, 0.0219, 0.4092], ["Si", 0.2445, 0.2222, 0.4177], ["Si", 0.0158, 0.5191, 0.4095], ["Si", 0.2258, 0.7186, 0.4081], ["Si", 0.5268, 0.0046, 0.402], ["Si", 0.7239, 0.2119, 0.4033], ["Si", 0.5427, 0.5323, 0.4202], ["Si", 0.728, 0.7524, 0.4031], ["Si", 0.1336, 0.3703, 0.3736], ["Si", 0.3734, 0.1215, 0.3701], ["Si", 0.1259, 0.8714, 0.3696], ["Si", 0.3804, 0.6145, 0.37], ["Si", 0.6145, 0.3744, 0.3719], ["Si", 0.882, 0.1213, 0.3667], ["Si", 0.6299, 0.8787, 0.3581], ["Si", 0.8705, 0.6236, 0.3692], ["Si", 0.0048, 0.2553, 0.3286], ["Si", 0.2503, 0.9974, 0.328], ["Si", 0.9966, 0.7501, 0.3281], ["Si", 0.2503, 0.4971, 0.3288], ["Si", 0.4949, 0.2503, 0.3285], ["Si", 0.759, 0.0054, 0.3236], ["Si", 0.4935, 0.7453, 0.326], ["Si", 0.7453, 0.4953, 0.3288], ["Si", 0.125, 0.125, 0.2862], ["Si", 0.375, 0.375, 0.2862], ["Si", 0.125, 0.625, 0.2862], ["Si", 0.375, 0.875, 0.2862], ["Si", 0.625, 0.125, 0.2862], ["Si", 0.875, 0.375, 0.2862], ["Si", 0.625, 0.625, 0.2862], ["Si", 0.875, 0.875, 0.2862], ["Si", 0.0, 0.0, 0.2453], ["Si", 0.25, 0.25, 0.2453], ["Si", 0.0, 0.5, 0.2453], ["Si", 0.25, 0.75, 0.2453], ["Si", 0.5, 0.0, 0.2453], ["Si", 0.75, 0.25, 0.2453], ["Si", 0.5, 0.5, 0.2453], ["Si", 0.75, 0.75, 0.2453], ["Si", 0.125, 0.375, 0.2044], ["Si", 0.375, 0.125, 0.2044], ["Si", 0.125, 0.875, 0.2044], ["Si", 0.375, 0.625, 0.2044], ["Si", 0.625, 0.375, 0.2044], ["Si", 0.875, 0.125, 0.2044], ["Si", 0.625, 0.875, 0.2044], ["Si", 0.875, 0.625, 0.2044], ["Si", 0.0, 0.25, 0.1636], ["Si", 0.25, 0.0, 0.1636], ["Si", 0.0, 0.75, 0.1636], ["Si", 0.25, 0.5, 0.1636], ["Si", 0.5, 0.25, 0.1636], ["Si", 0.75, 0.0, 0.1636], ["Si", 0.5, 0.75, 0.1636], ["Si", 0.75, 0.5, 0.1636], ["Si", 0.125, 0.125, 0.1227], ["Si", 0.375, 0.375, 0.1227], ["Si", 0.125, 0.625, 0.1227], ["Si", 0.375, 0.875, 0.1227], ["Si", 0.625, 0.125, 0.1227], ["Si", 0.875, 0.375, 0.1227], ["Si", 0.625, 0.625, 0.1227], ["Si", 0.875, 0.875, 0.1227], ["Si", 0.9926, 0.002, 0.0792], ["Si", 0.2472, 0.2543, 0.081], ["Si", 0.0068, 0.4925, 0.0828], ["Si", 0.2531, 0.7498, 0.0794], ["Si", 0.4959, 0.9998, 0.0796], ["Si", 0.7549, 0.2451, 0.0819], ["Si", 0.4946, 0.5013, 0.0806], ["Si", 0.7454, 0.7603, 0.0817], ["Si", 0.1255, 0.3743, 0.0364], ["Si", 0.365, 0.1265, 0.04], ["Si", 0.1238, 0.8772, 0.0401], ["Si", 0.3715, 0.6213, 0.0346], ["Si", 0.6259, 0.3693, 0.0447], ["Si", 0.8676, 0.1274, 0.0341], ["Si", 0.6184, 0.8767, 0.0353], ["Si", 0.8838, 0.6303, 0.0494], ["Si", 0.0167, 0.2355, 0.993], ["Si", 0.2212, 0.0205, 0.9972], ["Si", 0.0197, 0.7229, 0.0041], ["Si", 0.2246, 0.5184, 0.9911], ["Si", 0.5073, 0.2423, 0.0026], ["Si", 0.7059, 0.031, 0.9928], ["Si", 0.5305, 0.714, 0.9946], ["Si", 0.7447, 0.5185, 0.0131], ["O", 0.1141, 0.6829, 0.7485], ["O", 0.7167, 0.1373, 0.6666], ["O", 0.8227, 0.4803, 0.9743], ["Ta", 0.6497, 0.1277, 0.9089], ["O", 0.6219, 0.9303, 0.5671], ["O", 0.5305, 0.227, 0.7266], ["O", 0.0478, 0.4777, 0.8128], ["O", 0.9749, 0.9757, 0.4532], ["O", 0.2179, 0.1004, 0.6968], ["O", 0.7311, 0.269, 0.9334], ["O", 0.268, 0.2227, 0.9166], ["O", 0.8663, 0.7265, 0.6795], ["Ta", 0.2011, 0.383, 0.8142], ["O", 0.1823, 0.2256, 0.547], ["O", 0.6146, 0.6402, 0.8378], ["O", 0.3712, 0.0199, 0.5243], ["O", 0.8665, 0.1527, 0.8052], ["O", 0.739, 0.739, 0.9016], ["Ta", 0.8412, 0.921, 0.4845], ["O", 0.4556, 0.3235, 0.9661], ["O", 0.4071, 0.0144, 0.6077], ["Ta", 0.4386, 0.9166, 0.561], ["O", 0.8867, 0.4723, 0.6615], ["O", 0.027, 0.1183, 0.7516], ["O", 0.382, 0.7227, 0.736], ["O", 0.4926, 0.9055, 0.437], ["O", 0.0229, 0.9499, 0.8027], ["Ta", 0.0741, 0.1655, 0.5834], ["Ta", 0.3032, 0.0092, 0.6544], ["Ta", 0.3239, 0.4708, 0.6726], ["O", 0.7494, 0.0451, 0.5035], ["O", 0.2124, 0.3462, 0.6818], ["O", 0.2696, 0.4671, 0.9477], ["O", 0.694, 0.4319, 0.7172], ["Ta", 0.4539, 0.7507, 0.4618], ["Ta", 0.4337, 0.9022, 0.8505], ["O", 0.8452, 0.6682, 0.8139], ["Mg", 0.3369, 0.197, 0.5161], ["O", 0.673, 0.3618, 0.626], ["O", 0.5035, 0.2726, 0.5439], ["Mg", 0.1979, 0.0636, 0.9145], ["O", 0.7009, 0.4921, 0.8976], ["O", 0.3149, 0.3675, 0.8548], ["Ta", 0.8132, 0.8851, 0.6729], ["O", 0.8297, 0.9371, 0.6189], ["Ta", 0.5793, 0.6393, 0.8965], ["O", 0.9452, 0.475, 0.4524], ["O", 0.5492, 0.8619, 0.8079], ["Ta", 0.6838, 0.7451, 0.7974], ["O", 0.268, 0.9672, 0.8677], ["Ta", 0.7777, 0.0025, 0.5672], ["O", 0.6619, 0.6152, 0.6632], ["O", 0.0469, 0.0487, 0.877], ["O", 0.1159, 0.6239, 0.4222], ["Ta", 0.9938, 0.6224, 0.7907], ["O", 0.8591, 0.8538, 0.5342], ["Ta", 0.9508, 0.1775, 0.8536], ["O", 0.7746, 0.1173, 0.8735], ["Ta", 0.3705, 0.3504, 0.9156], ["O", 0.7913, 0.2572, 0.4463], ["O", 0.4708, 0.5059, 0.8939], ["Ta", 0.1196, 0.8914, 0.8431], ["O", 0.2177, 0.3082, 0.763], ["O", 0.7962, 0.8782, 0.7854], ["O", 0.9352, 0.7717, 0.9661], ["Mg", 0.8368, 0.2797, 0.6535], ["O", 0.723, 0.1685, 0.5768], ["O", 0.3065, 0.2502, 0.4594], ["Ta", 0.9038, 0.7214, 0.913], ["Ta", 0.7996, 0.4042, 0.473], ["O", 0.5907, 0.1305, 0.9817], ["Mg", 0.5831, 0.3994, 0.8581], ["O", 0.9415, 0.5605, 0.9072], ["O", 0.1072, 0.7221, 0.8225], ["O", 0.1973, 0.5548, 0.6446], ["O", 0.2698, 0.9635, 0.9565], ["O", 0.6025, 0.6785, 0.4197], ["Ta", 0.2664, 0.7027, 0.775], ["O", 0.4913, 0.7891, 0.512], ["O", 0.2838, 0.768, 0.4514], ["Ta", 0.8809, 0.0217, 0.7678], ["O", 0.114, 0.1225, 0.9814], ["Ta", 0.6101, 0.0806, 0.7041], ["O", 0.4211, 0.4735, 0.7224], ["O", 0.4484, 0.7575, 0.8756], ["O", 0.6499, 0.8902, 0.6905], ["O", 0.5314, 0.0103, 0.8805], ["O", 0.167, 0.0737, 0.6197], ["O", 0.1281, 0.1255, 0.4207], ["Mg", 0.5314, 0.7196, 0.7024], ["O", 0.2826, 0.5439, 0.7958], ["O", 0.9496, 0.0719, 0.5585], ["O", 0.6294, 0.1045, 0.4185], ["O", 0.9093, 0.5602, 0.7432], ["O", 0.4337, 0.62, 0.652], ["Mg", 0.2874, 0.7091, 0.6258], ["O", 0.906, 0.9673, 0.7096], ["Ta", 0.1226, 0.2195, 0.7212], ["O", 0.7696, 0.8166, 0.4459], ["O", 0.6415, 0.6154, 0.9986], ["O", 0.762, 0.3773, 0.5272], ["O", 0.013, 0.8169, 0.8832], ["O", 0.5267, 0.2572, 0.8916], ["Ta", 0.8067, 0.5645, 0.6983], ["O", 0.4327, 0.3895, 0.6383], ["O", 0.903, 0.3285, 0.8746], ["O", 0.1183, 0.6253, 0.9841], ["Ta", 0.5673, 0.5078, 0.6296], ["O", 0.4522, 0.0255, 0.6868], ["O", 0.3429, 0.786, 0.5771], ["Ta", 0.6429, 0.3213, 0.5671], ["O", 0.5207, 0.7168, 0.9461], ["O", 0.7302, 0.0035, 0.9453], ["Mg", 0.0591, 0.4113, 0.6518], ["O", 0.453, 0.5689, 0.4584], ["O", 0.5731, 0.3873, 0.7994], ["Ta", 0.8384, 0.4006, 0.9237], ["O", 0.7185, 0.0724, 0.7481], ["O", 0.2614, 0.8509, 0.6592], ["O", 0.6718, 0.4835, 0.4506], ["O", 0.9723, 0.3003, 0.9519], ["O", 0.99, 0.2754, 0.6905], ["O", 0.2893, 0.8497, 0.8083], ["O", 0.9906, 0.2921, 0.6106], ["Ta", 0.5538, 0.3849, 0.7454], ["O", 0.5831, 0.5073, 0.575], ["O", 0.0952, 0.251, 0.8315], ["O", 0.658, 0.6773, 0.7467]]}, "structure_after_r2scan": {"lattice_angstrom": [[10.88, 0.0, 0.0], [0.0, 10.88, 0.0], [0.0, 0.0, 33.26]], "sites_fractional": [["Si", 0.0333, 0.0252, 0.4089], ["Si", 0.2463, 0.2269, 0.416], ["Si", 0.0189, 0.5234, 0.4093], ["Si", 0.2274, 0.7222, 0.4084], ["Si", 0.5281, 0.0061, 0.4019], ["Si", 0.7244, 0.2129, 0.4039], ["Si", 0.5364, 0.5343, 0.4179], ["Si", 0.7282, 0.7524, 0.4031], ["Si", 0.1339, 0.3731, 0.3737], ["Si", 0.3745, 0.1224, 0.37], ["Si", 0.1283, 0.8736, 0.3696], ["Si", 0.3804, 0.6172, 0.3699], ["Si", 0.6178, 0.3755, 0.3719], ["Si", 0.8828, 0.1223, 0.3677], ["Si", 0.6317, 0.8806, 0.3582], ["Si", 0.8717, 0.6249, 0.3695], ["Si", 0.0056, 0.2561, 0.3287], ["Si", 0.2519, 0.999, 0.3276], ["Si", 0.9979, 0.7518, 0.3281], ["Si", 0.2506, 0.4983, 0.3284], ["Si", 0.4967, 0.2506, 0.3284], ["Si", 0.7606, 0.0069, 0.3236], ["Si", 0.495, 0.7465, 0.3259], ["Si", 0.7469, 0.4967, 0.3286], ["Si", 0.125, 0.125, 0.2862], ["Si", 0.375, 0.375, 0.2862], ["Si", 0.125, 0.625, 0.2862], ["Si", 0.375, 0.875, 0.2862], ["Si", 0.625, 0.125, 0.2862], ["Si", 0.875, 0.375, 0.2862], ["Si", 0.625, 0.625, 0.2862], ["Si", 0.875, 0.875, 0.2862], ["Si", 0.0, 0.0, 0.2453], ["Si", 0.25, 0.25, 0.2453], ["Si", 0.0, 0.5, 0.2453], ["Si", 0.25, 0.75, 0.2453], ["Si", 0.5, 0.0, 0.2453], ["Si", 0.75, 0.25, 0.2453], ["Si", 0.5, 0.5, 0.2453], ["Si", 0.75, 0.75, 0.2453], ["Si", 0.125, 0.375, 0.2044], ["Si", 0.375, 0.125, 0.2044], ["Si", 0.125, 0.875, 0.2044], ["Si", 0.375, 0.625, 0.2044], ["Si", 0.625, 0.375, 0.2044], ["Si", 0.875, 0.125, 0.2044], ["Si", 0.625, 0.875, 0.2044], ["Si", 0.875, 0.625, 0.2044], ["Si", 0.0, 0.25, 0.1636], ["Si", 0.25, 0.0, 0.1636], ["Si", 0.0, 0.75, 0.1636], ["Si", 0.25, 0.5, 0.1636], ["Si", 0.5, 0.25, 0.1636], ["Si", 0.75, 0.0, 0.1636], ["Si", 0.5, 0.75, 0.1636], ["Si", 0.75, 0.5, 0.1636], ["Si", 0.125, 0.125, 0.1227], ["Si", 0.375, 0.375, 0.1227], ["Si", 0.125, 0.625, 0.1227], ["Si", 0.375, 0.875, 0.1227], ["Si", 0.625, 0.125, 0.1227], ["Si", 0.875, 0.375, 0.1227], ["Si", 0.625, 0.625, 0.1227], ["Si", 0.875, 0.875, 0.1227], ["Si", 0.9932, 0.0011, 0.0799], ["Si", 0.2482, 0.2531, 0.0817], ["Si", 0.0082, 0.4917, 0.0836], ["Si", 0.2533, 0.749, 0.0801], ["Si", 0.4968, 0.9994, 0.08], ["Si", 0.7556, 0.244, 0.0826], ["Si", 0.4946, 0.5018, 0.0815], ["Si", 0.7463, 0.7592, 0.082], ["Si", 0.1268, 0.3732, 0.0375], ["Si", 0.3658, 0.1259, 0.0408], ["Si", 0.1235, 0.8755, 0.0411], ["Si", 0.3723, 0.6209, 0.0355], ["Si", 0.6248, 0.3682, 0.0467], ["Si", 0.8683, 0.126, 0.0349], ["Si", 0.6192, 0.8759, 0.0357], ["Si", 0.8842, 0.6275, 0.0502], ["Si", 0.019, 0.2334, 0.9959], ["Si", 0.2228, 0.0185, 0.9994], ["Si", 0.021, 0.7197, 0.0058], ["Si", 0.2267, 0.516, 0.9935], ["Si", 0.509, 0.2424, 0.0048], ["Si", 0.7075, 0.0307, 0.9948], ["Si", 0.5321, 0.7117, 0.9966], ["Si", 0.7442, 0.5143, 0.0153], ["O", 0.1217, 0.6902, 0.749], ["O", 0.7354, 0.1346, 0.6673], ["O", 0.815, 0.4725, 0.9752], ["Ta", 0.6559, 0.1239, 0.9092], ["O", 0.6294, 0.9377, 0.5657], ["O", 0.5487, 0.2326, 0.7268], ["O", 0.0505, 0.4754, 0.8111], ["O", 0.9849, 0.9727, 0.4531], ["O", 0.2322, 0.1151, 0.6932], ["O", 0.7379, 0.2632, 0.933], ["O", 0.2742, 0.2207, 0.9189], ["O", 0.8627, 0.7289, 0.6754], ["Ta", 0.2047, 0.3805, 0.8148], ["O", 0.1931, 0.237, 0.5455], ["O", 0.6212, 0.6415, 0.8389], ["O", 0.3752, 0.0274, 0.5236], ["O", 0.8719, 0.1527, 0.803], ["O", 0.7455, 0.7345, 0.9035], ["Ta", 0.8475, 0.9225, 0.4825], ["O", 0.4615, 0.3248, 0.9677], ["O", 0.4232, 0.0195, 0.6059], ["Ta", 0.447, 0.9198, 0.5576], ["O", 0.8941, 0.472, 0.6605], ["O", 0.0406, 0.1087, 0.7502], ["O", 0.3854, 0.7227, 0.736], ["O", 0.4943, 0.9082, 0.4375], ["O", 0.0276, 0.9555, 0.8056], ["Ta", 0.086, 0.1739, 0.5814], ["Ta", 0.3167, 0.0169, 0.6511], ["Ta", 0.3289, 0.4865, 0.6751], ["O", 0.7592, 0.0501, 0.5027], ["O", 0.2152, 0.3691, 0.6896], ["O", 0.273, 0.4655, 0.9498], ["O", 0.7149, 0.4338, 0.7216], ["Ta", 0.457, 0.7515, 0.4611], ["Ta", 0.4386, 0.8995, 0.8517], ["O", 0.8516, 0.6633, 0.8148], ["Mg", 0.3439, 0.2043, 0.5128], ["O", 0.6718, 0.3626, 0.6254], ["O", 0.512, 0.2761, 0.5418], ["Mg", 0.2015, 0.0623, 0.917], ["O", 0.7065, 0.489, 0.8986], ["O", 0.3119, 0.3679, 0.8569], ["Ta", 0.8178, 0.8909, 0.6701], ["O", 0.837, 0.9447, 0.6165], ["Ta", 0.5857, 0.635, 0.8979], ["O", 0.9482, 0.4789, 0.4521], ["O", 0.5564, 0.8603, 0.8093], ["Ta", 0.6901, 0.7449, 0.7985], ["O", 0.2714, 0.9617, 0.8707], ["Ta", 0.786, 0.0101, 0.5644], ["O", 0.6606, 0.6053, 0.6653], ["O", 0.0513, 0.0492, 0.8792], ["O", 0.1189, 0.6271, 0.4234], ["Ta", 0.0, 0.6237, 0.7907], ["O", 0.869, 0.8626, 0.5334], ["Ta", 0.9545, 0.1716, 0.8528], ["O", 0.7788, 0.111, 0.8728], ["Ta", 0.3746, 0.3496, 0.9177], ["O", 0.7915, 0.2594, 0.447], ["O", 0.4755, 0.5025, 0.8942], ["Ta", 0.1248, 0.8902, 0.8452], ["O", 0.2295, 0.2981, 0.7655], ["O", 0.8073, 0.8762, 0.7871], ["O", 0.9374, 0.7693, 0.9675], ["Mg", 0.8518, 0.2794, 0.6527], ["O", 0.7322, 0.1759, 0.5761], ["O", 0.3114, 0.2565, 0.4575], ["Ta", 0.9104, 0.7176, 0.9145], ["Ta", 0.8007, 0.4103, 0.4714], ["O", 0.5946, 0.1317, 0.985], ["Mg", 0.5898, 0.3948, 0.86], ["O", 0.9472, 0.5557, 0.9102], ["O", 0.113, 0.7213, 0.8232], ["O", 0.201, 0.5649, 0.6456], ["O", 0.2719, 0.9614, 0.9587], ["O", 0.6006, 0.6812, 0.4194], ["Ta", 0.272, 0.7035, 0.7758], ["O", 0.4962, 0.7916, 0.5119], ["O", 0.2871, 0.7715, 0.4515], ["Ta", 0.8893, 0.0183, 0.7672], ["O", 0.1161, 0.1213, 0.9837], ["Ta", 0.6205, 0.0841, 0.7036], ["O", 0.4437, 0.4839, 0.7215], ["O", 0.4549, 0.7561, 0.877], ["O", 0.6564, 0.8926, 0.6891], ["O", 0.5354, 0.0069, 0.8815], ["O", 0.1788, 0.0786, 0.6167], ["O", 0.1298, 0.1306, 0.4223], ["Mg", 0.5368, 0.7174, 0.7031], ["O", 0.2858, 0.5435, 0.7961], ["O", 0.9576, 0.0839, 0.5582], ["O", 0.6284, 0.1071, 0.4197], ["O", 0.9195, 0.5739, 0.7409], ["O", 0.4367, 0.6282, 0.6513], ["Mg", 0.2908, 0.717, 0.6245], ["O", 0.9116, 0.9609, 0.7097], ["Ta", 0.1323, 0.2195, 0.7216], ["O", 0.7714, 0.8124, 0.4467], ["O", 0.6438, 0.6149, 0.0021], ["O", 0.7686, 0.3889, 0.5267], ["O", 0.0218, 0.8139, 0.8849], ["O", 0.5301, 0.2542, 0.8933], ["Ta", 0.8145, 0.5663, 0.6969], ["O", 0.4277, 0.3959, 0.6397], ["O", 0.908, 0.3189, 0.8758], ["O", 0.1199, 0.6224, 0.9862], ["Ta", 0.5657, 0.5064, 0.6287], ["O", 0.4617, 0.0361, 0.6857], ["O", 0.3474, 0.7964, 0.5766], ["Ta", 0.6499, 0.3275, 0.5649], ["O", 0.5261, 0.7084, 0.9475], ["O", 0.7305, 0.0038, 0.9468], ["Mg", 0.0687, 0.4184, 0.6534], ["O", 0.4539, 0.5705, 0.4583], ["O", 0.5785, 0.388, 0.8009], ["Ta", 0.8466, 0.3963, 0.9254], ["O", 0.723, 0.0646, 0.7484], ["O", 0.2743, 0.8601, 0.6585], ["O", 0.6715, 0.4872, 0.4495], ["O", 0.9763, 0.301, 0.9546], ["O", 0.9984, 0.2775, 0.6919], ["O", 0.2953, 0.8497, 0.8097], ["O", 0.0073, 0.2967, 0.6118], ["Ta", 0.5689, 0.3897, 0.7469], ["O", 0.5823, 0.5104, 0.5744], ["O", 0.0983, 0.249, 0.8317], ["O", 0.6602, 0.6788, 0.7481]]}, "definitions": "The barrier for holes is the channel's valence edge less the insulator's, and that for electrons is the insulator's conduction edge less the channel's. By our own rule, the glass's valence edge passes over one filled level for every 20 anions, which in oxides usually puts it 0.2 to 0.7 eV under the highest, and with nitrogen can put it further. Its conduction edge passes over up to as many empty levels that are spread over fewer than ten atoms.", "run_times": ["r²SCAN and HSE06 on the channel's crystal in our DFT code (8 atoms): 26 s on 16 vCPUs (Intel Xeon).", "melt, quench and vibrations of the glass with PET-MAD, 6 runs (96 atoms): 1,979 to 2,067 s each on 4 vCPUs (AMD EPYC).", "r²SCAN relaxation of the glass in our DFT code, 6 runs (96 atoms): 147 to 316 s each on 16 vCPUs (AMD EPYC).", "levels of the glass in our DFT code, once with HSE06 and twice with dielectric-dependent PBE0, 6 runs (96 atoms): 260 to 437 s each on 16 vCPUs (AMD EPYC, Intel Xeon).", "melt and quench of the insulator on the channel with PET-MAD, 10 runs (216 atoms): 671 to 1,313 s each on 16 vCPUs (AMD EPYC).", "r²SCAN relaxation of the stack in our DFT code, 10 runs (216 atoms): 101 to 351 s each on 16 vCPUs (AMD EPYC, Intel Xeon)."]}